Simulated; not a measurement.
{"formula": "Cs2TlMn2Cl7", "space_group": "I4/mmm", "property": "magnetic ground state among collinear orders", "method": {"name": "r²SCAN+U+rVV10 (U = 1.7 eV on Mn)", "program": "dft", "known_error": "On oxides and halides with a U in our tests, it told rightly whether a magnet has a net moment or is an antiferromagnet in 158 of 184, missed measured ordered moments by 0.3 μB on average, and gave an order to 10 of 11 that really have none. Its competing phases and elements may have used any of our builds. Put on one zero, their energies agreed within 0.13 meV per atom in nine of ten, but about one magnetic run in fifty ended in another state."}, "notes": ["The moments are spins alone, and a site's is that within a sphere whose radius is about 0.4 of its atom's shortest bond.", "The values with spin–orbit coupling rest on a further run, with no atom moved and the spins started along c. All the others leave it out.", "In our tests on five chlorides and bromides, the gap in r²SCAN with a U was up to 1.5 eV too narrow.", "With spin–orbit coupling a gap in r²SCAN+U+rVV10 is usually too narrow, so it needn't be nearer the real one than the gap without."], "caution": "Some of these results are doubtful; see the notes after them.", "values": {"magnetic_order": "antiferromagnetic", "kind_of_order_is_decided_in_this_method": true, "net_moment_μB_per_formula_unit": 0.0, "site_moments_μB": {"Mn": [4.45, -4.45]}, "with_spin_orbit": {"sizes_of_spin_moments_μB": {"Mn": 4.45}}, "without_it_on_the_same_k_points": {"sizes_of_spin_moments_μB": {"Mn": 4.45}}, "list_of_orders": [{"order": "the ground state's order (spins opposed in all of the Mn–Mn pairs at 5.06 Å and half at 9.03 Å)", "energy_meV_per_magnetic_atom": -35}, {"order": "spins opposed in 4/5 of the Mn–Mn pairs at 5.06 Å and half at 9.03 Å", "energy_meV_per_magnetic_atom": -30}, {"order": "spins opposed in 3/5 of the Mn–Mn pairs at 5.06 Å and half at 9.03 Å", "energy_meV_per_magnetic_atom": -23}, {"order": "spins opposed in 2/5 of the Mn–Mn pairs at 5.06 Å and half at 9.03 Å", "energy_meV_per_magnetic_atom": -16.4}, {"order": "parallel spins", "energy_meV_per_magnetic_atom": 0}]}, "structure": {"cell": {"a": 5.053, "c": 26.654}, "sites": [["Cs", "4e", 0, 0, 0.1816], ["Tl", "2a", 0, 0, 0], ["Mn", "4e", 0, 0, 0.4056], ["Cl", "2b", 0, 0, 0.5], ["Cl", "4e", 0, 0, 0.3115], ["Cl", "8g", 0, 0.5, 0.0902]], "relaxed_in": "r²SCAN+U+rVV10 (U = 1.7 eV on Mn)", "starting_structure": "a calculated one from the Alexandria database"}, "ground_state": {"method": "r²SCAN+U+rVV10", "program": "dft", "energy_above_hull_meV_per_atom": 24}, "notes_on_the_results": {"notes": ["By their coarse meshes of k-points, the list's energies can be several meV off.", "Spins are opposed in all of the Mn–Mn pairs at 5.03 Å and in all at 5.05 Å. The pairs that Cl bridges at over 140° are Mn–Cl–Mn at 5.03 Å (180°) and 5.05 Å (175°), all opposed.", "This is the lowest state found from eight collinear starts. The list's distances and energies, per Mn, are from rougher runs with fewer k-points, on the structure relaxed from parallel spins. With the two compared states relaxed and with the full k-points, this state lies 36 meV per Mn below parallel spins. The list leaves out further states, from −8.4 up."]}}